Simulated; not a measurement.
{"formula": "Li2La2Sb2O", "space_group": "I4/mmm", "property": "band gap", "method": {"name": "HSE06, without phonons or spin–orbit coupling, but for the values that name the coupling", "program": "dft", "known_error": "In our tests HSE06 closed several narrow gaps, of up to 0.3 eV, and an optical one of 0.75 eV. A zero can also be false where the real crystal has a lower symmetry."}, "notes": ["The calculation keeps the crystal's symmetry, so it could miss a gap that needs orbitals or charges to order, or atoms to pair."], "caution": "The crystal's structure or ground state is in some doubt; see the notes after the results.", "values": {"band_gap_eV": 0.0, "band_gap_with_spin_orbit_eV": 0.0}, "structure": {"cell": {"a": 4.601, "c": 15.907}, "sites": [["Li", "4c", 0, 0.5, 0], ["La", "4e", 0, 0, 0.1466], ["Sb", "4e", 0, 0, 0.3652], ["O", "2a", 0, 0, 0]], "relaxed_in": "r²SCAN", "starting_structure": "a calculated one from the Alexandria database"}, "ground_state": {"method": "r²SCAN", "program": "dft", "energy_above_hull_meV_per_atom": 65, "band_gap_eV": 0.0, "band_gap_with_spin_orbit_eV": 0.0, "magnetic_order": "none"}, "notes_on_the_results": {"notes": ["The bands touch, cross or nearly do, so any gap is under 0.05 eV.", "The band edges aren't followed once the gap has closed, so how far the bands overlap or have crossed is unknown.", "When HSE06 is made self-consistent with spin–orbit coupling, any gap is still under 0.05 eV.", "The remaining notes are on the crystal's structure and ground state.", "The ground state's bands, in r²SCAN, touch or overlap only slightly, and that functional can close a real gap."]}, "run_times": {"this_property": ["HSE06 single point with band energies (7 atoms, 147 k-points, bands at 4 k-points): 11 s on 16 vCPUs (AMD EPYC).", "HSE06+SOC single point with band energies (7 atoms, 147 k-points, bands at 2 k-points): 5.7 min on 16 vCPUs (Intel Xeon).", "Together these used 94 vCPU-minutes."]}}